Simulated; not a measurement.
{"formula": "Y4Ru3Ga", "space_group": "P4/mmm", "property": "plasma frequency and Fermi velocity", "method": {"name": "r²SCAN", "program": "The DFT code and BoltzTraP2 26.3.1", "known_error": "In our tests on 28 metals, its plasma frequencies missed the measured ones by 13% in the median and were mostly too high, most of all in the magnets Fe and FeSn, at 1.7 and 2.6 times the measured."}, "notes": ["BoltzTraP2 interpolated the bands from 1995 irreducible k-points. The sums over the Fermi surface are at 300 K, without spin–orbit coupling. The plasma frequency is Drude's, unscreened. All electrons are taken to have one mean free path λ, which isn't calculated. Correlations that make electrons heavier are left out."], "values": {"plasma_frequency_eV": 4.87, "rms_fermi_velocity_1e5_m_per_s": 5.7, "resistivity_times_mean_free_path_1e-16_ohm_m2": 12.5, "lowest_plasma_frequency_eV": 4.74, "highest_plasma_frequency_eV": 5.12, "resistivity_times_mean_free_path_along_best_axis_1e-16_ohm_m2": 11.9, "resistivity_times_mean_free_path_along_worst_axis_1e-16_ohm_m2": 12.8}, "structure": {"cell": {"a": 4.844, "c": 6.93}, "sites": [["Y", "4i", 0, 0.5, 0.241], ["Ru", "1a", 0, 0, 0], ["Ru", "1b", 0, 0, 0.5], ["Ru", "1c", 0.5, 0.5, 0], ["Ga", "1d", 0.5, 0.5, 0.5]], "relaxed_in": "r²SCAN", "starting_structure": "a calculated one from the Alexandria database"}, "ground_state": {"method": "r²SCAN", "program": "dft", "energy_above_hull_meV_per_atom": 46, "magnetic_order": "none"}, "notes_on_the_results": {"notes": ["The plasma frequency is 4.74 eV in the ab plane and 5.12 along c, with a root mean square of 4.87. On their own k-mesh, these sums have 0.57 states per eV and atom at the Fermi level.", "The resistivity times λ is 12.8 × 10⁻¹⁶ Ω m² in the ab plane and 11.9 along c, with a harmonic mean of 12.5."]}, "run_times": {"this_property": ["r²SCAN single point with band energies, 2 runs (8 atoms, 256 k-points): 12 s (bands at 60 k-points) and 14 s (bands at 135 k-points) on 4 vCPUs (AMD EPYC).", "r²SCAN single point with band energies, 8 runs (8 atoms, 256 k-points): from 7 s (bands at 320 k-points) to 17 s (bands at 997 k-points) on 16 vCPUs, summing to 91 s.", "BoltzTraP2, band interpolation and Boltzmann transport, 5 runs (8 atoms, 4 bands): from 5 s (60 irreducible k-points) to 27 s (1,995 irreducible k-points) on 4 vCPUs (Intel Xeon), summing to 50 s.", "Together these used 29 vCPU-minutes."]}}